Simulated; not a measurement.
{"formula": "La4Cu3Sb8", "space_group": "P-4m2", "property": "electric field gradients and quadrupole couplings", "method": {"name": "r²SCAN+rVV10", "program": "dft", "known_error": "In our tests on 74 crystals, 83 quadrupole couplings of various elements lay typically 10% from the measured ones, and within 25% four times in five, though small ones can be far off."}, "notes": ["Spin–orbit coupling is left out, which can move the gradients at and beside Sb. In our tests it moved some heavy elements' by next to nothing, and Bi's in Bi₂Se₃ by over half."], "caution": "Some of these results are doubtful; see the notes after them.", "values": {"sites": null}, "structure": {"cell": {"a": 4.386, "c": 20.33}, "sites": [["La", "2g", 0, 0.5, 0.1266], ["La", "2g", 0, 0.5, 0.6158], ["Cu", "1a", 0, 0, 0], ["Cu", "1b", 0.5, 0.5, 0], ["Cu", "1c", 0.5, 0.5, 0.5], ["Sb", "2e", 0, 0, 0.2544], ["Sb", "2f", 0.5, 0.5, 0.2552], ["Sb", "2g", 0, 0.5, 0.4356], ["Sb", "2g", 0, 0.5, 0.9264]], "relaxed_in": "r²SCAN+rVV10", "starting_structure": "a calculated one from the Alexandria database"}, "ground_state": {"method": "r²SCAN+rVV10", "program": "dft", "energy_above_hull_meV_per_atom": 3, "magnetic_order": "none"}, "notes_on_the_results": {"notes": ["The gradients are for atoms at rest. Vzz is the tensor's principal value of largest size, in 10²¹ V/m², and η its asymmetry. C_Q is the size of eQVzz/h, for ⁶³Cu, which has spin 3/2 and Q = −220 mb (Stone, IAEA, INDC(NDS)-0833, 2021). A site's number counts its element's sites in the structure's order. None is given as a value, since a gradient at Cu didn't settle.", "The gradient at Cu1 didn't settle, since its Vzz of about −0.10 changes by 0.05 on a coarser mesh of k-points.", "At Cu2, Vzz = −0.089 along c and η = 0, so ⁶³Cu has C_Q = 0.472 MHz and its NQR line at 0.236 MHz. A coarser mesh of k-points changes it by 42%.", "At Cu3, Vzz = +0.84 along c and η = 0, so ⁶³Cu has C_Q = 4.48 MHz and its NQR line at 2.24 MHz. A coarser mesh of k-points changes it by 7%.", "By Löwdin's projections, Cu2's d orbitals hold 9.77 electrons, and dxy + dx²−y² − (dxz + dyz)/2 − dz² is +0.02, with z along the axis of Vzz; Cu3's d orbitals hold 9.71 electrons, and dxy + dx²−y² − (dxz + dyz)/2 − dz² is −0.02, with z along the axis of Vzz. These counts move charge from anions to cations, so they compare only between sites with like neighbours, and to about 0.03 electron. A positive imbalance makes Vzz more positive, but uneven p orbitals, which aren't counted, often outweigh it.", "Vzz at other sites: La1 +1.31, La2 −2.63 (with η = 0.89, so of unsure sign), Sb1 −42.6, Sb2 −42.5, Sb3 +13.4, Sb4 +3.34.", "At another element's site that isn't called unsure, a coarser mesh of k-points may change the gradient by up to a quarter, or by 0.04 × 10²¹ V/m² where it is small."]}, "run_times": {"this_property": ["r²SCAN+rVV10 single point with electric field gradients, 2 runs (15 atoms): 32 s (484 k-points) and 45 s (256 k-points) on 16 vCPUs.", "r²SCAN+rVV10 single point (15 atoms, 256 k-points): 51 s on 16 vCPUs (Intel Xeon).", "Together these used 34 vCPU-minutes."]}}